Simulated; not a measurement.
{"formula": "La4Zr3O12", "space_group": "P1", "property": "point defect", "of": {"defect": "Mg on La's site", "site": ["La", "1a", 0.5629, 0.0938, 0.2636]}, "method": {"name": "r²SCAN supercell at one k-point, searched from several starting structures in PBEsol, relaxed in VASP, given its energies by single points in our DFT code, corrected for its size, and set against HSE06's band edges", "program": "VASP 6.6.1 for the supercells' structures, with our DFT code for their energies, our DFT code for the band edges and the permittivity, and pydefect 0.10.1 for the correction", "known_error": "Twenty-four acceptors' levels were 0.26 eV from measured ones on average, and mostly too deep; formation energies were 0.5 eV off for Schottky and Frenkel pairs, nearly all in halides, and a like calculation of neutral oxygen vacancies was 0.8 eV off. All those tests but the oxygen vacancies' had VASP's energies for the supercells, and not our DFT code's. The cells weren't relaxed again in our DFT code, which would usually change the energies only slightly."}, "notes": ["The remaining notes are on the crystal's structure and ground state.", "The gap in r²SCAN is typically 20 to 30% too narrow, by our tests."], "caution": "Some of these results are doubtful; see the notes after them.", "values": {"host_band_gap_eV": 5.47, "stable_charges": null, "transition_levels": [{"charges": "+2/-1", "above_valence_band_eV": null, "below_conduction_band_eV": null}], "formation_energy_with_fermi_level_at_valence_band_top_eV": {"+2": null, "+1": null, "0": 2.47, "-1": 3.46}, "formation_energy_with_fermi_level_in_mid_gap_eV": 0.72, "growth_for_these_energies": {"favours_the_defect": "most", "chemical_potentials_from_elements_at_0_K_eV": {"Mg": -4.85, "La": -7.56}, "in_equilibrium_with": ["the phases into which the crystal would decompose, in its place", "O₂ gas at 1000 K and 1 bar", "solid La₂O₃ from the Materials Project", "solid MgO from the Materials Project"]}, "unpaired_electrons": {"+2": null, "-1": 0}}, "structure": {"cell": {"a": 6.622, "b": 6.635, "c": 6.638, "alpha": 98.03, "beta": 98.81, "gamma": 100.44}, "sites": [["La", "1a", 0, 0, 0], ["La", "1a", 0.0981, 0.2662, 0.5671], ["La", "1a", 0.4024, 0.788, 0.7201], ["La", "1a", 0.5629, 0.0938, 0.2636], ["Zr", "1a", 0.3245, 0.5352, 0.1561], ["Zr", "1a", 0.7177, 0.4068, 0.8758], ["Zr", "1a", 0.8445, 0.7008, 0.4631], ["O", "1a", 0.023, 0.3791, 0.9584], ["O", "1a", 0.1016, 0.9446, 0.6737], ["O", "1a", 0.1052, 0.5824, 0.4159], ["O", "1a", 0.275, 0.2513, 0.2676], ["O", "1a", 0.2855, 0.81, 0.0546], ["O", "1a", 0.3974, 0.4544, 0.8392], ["O", "1a", 0.5244, 0.7588, 0.4076], ["O", "1a", 0.6384, 0.0971, 0.9184], ["O", "1a", 0.663, 0.4872, 0.1846], ["O", "1a", 0.7522, 0.3183, 0.5696], ["O", "1a", 0.7701, 0.6994, 0.7692], ["O", "1a", 0.8801, 0.9529, 0.3097]], "relaxed_in": "r²SCAN", "starting_structure": "a guess, made by putting other elements into another crystal's structure, and relaxing or resizing it with learned potentials"}, "ground_state": {"method": "r²SCAN", "program": "our DFT code", "energy_above_hull_meV_per_atom": 65, "magnetic_order": "none"}, "notes_on_the_results": {"notes": ["Charges from +3 to −1 were calculated, in a supercell of 57 atoms whose images lie 9.5 Å apart. There, at one mean-value k-point, away from Γ, VASP relaxed 17 defect structures with PBEsol, and then, with r²SCAN, the best at each charge that the defect held. A relaxation stops, often at its first step in the second functional, once it is predicted to gain under 4 meV more in the first or 8 meV in the second, and that gain is counted. One that runs out of steps may have up to 50 meV left. The size correction (after Kumagai and Oba) uses a static permittivity of 22 to 30 by axis. Of three sites it is on the one that is lowest at a charge of −1, by 0.00 and 0.10 eV in PBEsol. Its other charges were started only there, and on another site its levels may differ. Of the four sites that La has, only three were calculated.", "Aligned by the mean electrostatic potential, HSE06's valence-band top lies 0.70 eV below r²SCAN's, and its conduction-band bottom 0.38 eV above r²SCAN's, whose gap is 4.39 eV with the supercell's settings. Unless it is said below, a deep level stays put while those edges move, so its depth changes by that edge's shift.", "The formation energies and levels are from single points in our DFT code with r²SCAN, at the same k-point, on the structures that VASP relaxed: the perfect cell's and the defect's at charges of +3, +2, +1, 0 and −1. The elements' energies are our DFT code's too, as the chemical potentials are. The structures, the spins, the orbitals that decide which states count and the relaxation that follows a capture are VASP's. So are r²SCAN's own gap and band edges above.", "At a charge of −1, it has 6 O at 2.17 to 2.39 Å, where La had 7 O at 2.34 to 2.72 Å (of which 1 O is now 3.22 Å away). At a charge of +2, with one unpaired electron and 79% of the atoms' spin on two O, it has 5 O at 1.98 to 2.10 Å, where La had 7 O at 2.34 to 2.72 Å (of which 2 O are now 2.76 to 3.19 Å away), and lies 0.6 Å off the site, and one O atom has moved 1.6 Å off its site, and two O have formed a bond of 1.36 Å.", "These energies put the crystal 65 meV per atom above its competing phases of other formulas, so it is taken as level with them, which narrows the chemical potentials' range or fixes them.", "The following capture's numbers are only for information, and aren't settled, since its level may in truth be shallow. At a charge of 0 the defect can capture an electron from the conduction-band bottom, which frees 4.49 eV. The atoms then move, by 2.2 amu^½ Å in mass-weighted distance, and give 1.08 eV to phonons, so the emission peaks at 3.41 eV. Of that relaxation, 0.36 eV is the correction for the cell's size, mostly for the ions' polarisation beyond it. The motion and its forces are only those within the cell. By the forces that set off that motion, the phonons' mean energy is 56 meV, and so the Huang–Rhys factor is 19. That makes the band 0.58 eV wide at half its height in the cold, and 0.65 eV at 300 K. The two states' parabolas cross 2.7 eV up, which is the classical barrier to capture without light. Any error in HSE06's gap passes into these energies. This capture is at the level (0/−1), 0.98 eV above the valence-band top and 4.49 eV below the conduction-band bottom. That isn't among the levels above, since the state at a charge of 0 misses being stable by 0.03 eV where it comes nearest. In that state, with one unpaired electron and 76% of the atoms' spin on two O, it has 6 O at 2.10 to 2.31 Å, where La had 7 O at 2.34 to 2.72 Å (of which 1 O is now 3.16 Å away).", "Much of the conduction-band bottom lies on La, whose 4f levels r²SCAN misplaces, so the defect's levels are less sure than usual.", "O₂ is taken as no richer than at 1000 K and 1 bar, and all else is at 0 K. With the Fermi level less than 2.02 eV below the conduction-band bottom its energy is below zero, so it would form until it had pushed the Fermi level back. No growth is in equilibrium with so unstable a crystal. Its own atoms' chemical potentials are on average 0.06 eV higher than those that are used, and one element's may be many times that, which would shift the formation energies, but not the levels.", "Only the nearest neighbours are listed, so longer bonds may be left out. HSE06 often makes so wide a gap too narrow, by a few tenths of an eV or, in the widest, by over 2 eV, so levels may lie further from one edge or both than is given, and one just inside the true gap may be missed. The edges' error also passes into the formation energies of charged states, and of those with a shallow or localised carrier.", "With two or more holes, this defect may have a lower structure than the search found, since two O atoms can then bond, and not every pair was tried. So the values that this is likeliest to change aren't given, and the others are for the structures that were found.", "The remaining notes are on the crystal's structure and ground state.", "Another structure of this formula, one built by analogy with a form of Y₄Zr₃O₁₂, in space group P-1, lies 24 meV per atom below the crystal."]}, "run_times": {"this_property": ["Our DFT code, r²SCAN single point (19 atoms, 36 k-points): 22 s on 4 vCPUs (AMD EPYC).", "Our DFT code, HSE06 single point with band energies (19 atoms, 3×3×3 k-mesh, bands at 6 k-points): 2.9 min on 16 vCPUs (AMD EPYC).", "Our DFT code, r²SCAN single point with band energies (19 atoms, 75 k-points, bands at 4 k-points): 12 s on 16 vCPUs (AMD EPYC).", "Our DFT code, r²SCAN DFPT Γ-point phonons, permittivity and Born charges with their ground state (19 atoms, 36 k-points, further k-points of its own for the field's response): 81 s on 16 vCPUs (AMD EPYC).", "pydefect, finite-size charge corrections, 20 runs: 2 to 3 s each on 4 vCPUs (AMD EPYC), summing to 53 s.", "Our DFT code, r²SCAN single point, 6 runs (57 atoms, 1 k-point): from 14 s (charged cell) to 39 s (spin-polarised, charged cell) on 4 vCPUs (Intel Xeon), summing to 2.2 min.", "Its runs, timed or not, include those on the perfect crystal, and any on an element, but not those behind its hull of competing phases."]}}